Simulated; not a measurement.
{"material": "amorphous Ge₃₄Sb₁₃S₃₀Te₂₃", "nominal_atomic_percent": {"Ge": 34.0, "S": 30.0, "Sb": 13.0, "Te": 23.0}, "how_its_cells_were_made": "A learned potential (a NEP) cooled 6 melts of about 100 atoms (starting temperature 1200 K) at 0.7 K/ps, under 0.3 GPa, and another, PET-MAD, annealed them. VASP, in r²SCAN+rVV10 without spin, then relaxed each glass's atoms and volume at 0 K. The melts were cooled under a load, which was chosen to bring six trial glasses near their measured densities. So fast a quench leaves more disorder than a real glass has, and the composition may really crystallise or unmix.", "cell": "Number 6 of 6. One cell's values scatter about the glass's.", "atoms_in_the_cell": {"Ge": 34, "S": 30, "Sb": 14, "Te": 23}, "structure": {"method": "A learned potential's quench, last relaxed in r²SCAN+rVV10 by our DFT code.", "cubic_cell_side_angstrom": 14.152, "positions_angstrom": {"Ge": [[4.09, 10.43, 5.94], [9.28, 11.15, 9.12], [12.53, 1.08, 7.55], [4.52, 12.42, 0.72], [6.97, 3.35, 3.98], [12.07, 12.9, 1.6], [11.36, 3.54, 9.91], [13.54, 6.63, 4.6], [5.77, 9.47, 1.28], [3.35, 10.37, 10.8], [7.03, 0.27, 1.19], [3.65, 12.94, 6.27], [1.36, 8.28, 5.55], [13.56, 2.94, 11.28], [12.99, 6.36, 7.41], [10.47, 10.15, 12.11], [3.87, 4.4, 11.34], [10.91, 9.37, 6.51], [11.38, 13.9, 11.55], [4.24, 0.14, 11.82], [6.86, 7.53, 13.28], [12.67, 5.49, 1.04], [8.86, 0.68, 11.05], [0.77, 3.92, 9.3], [0.58, 11.74, 8.55], [5.98, 12.62, 9.17], [1.26, 12.5, 12.34], [7.26, 4.25, 10.37], [1.92, 4.61, 13.0], [5.77, 14.06, 3.64], [11.06, 0.67, 4.36], [7.41, 10.9, 2.72], [3.34, 6.63, 8.31], [12.74, 10.19, 9.76]], "S": [[3.59, 12.01, 12.67], [2.15, 8.23, 13.13], [4.96, 0.5, 14.14], [5.8, 3.33, 11.83], [10.58, 1.87, 8.56], [4.71, 13.99, 7.99], [11.18, 8.66, 10.67], [6.41, 7.23, 1.35], [8.6, 11.03, 11.23], [8.11, 5.05, 4.78], [2.23, 12.37, 10.06], [12.79, 8.95, 7.67], [12.22, 0.9, 13.37], [10.12, 0.05, 2.23], [2.68, 9.68, 4.26], [11.95, 11.8, 12.5], [8.73, 0.15, 13.35], [5.31, 10.54, 9.42], [10.08, 9.11, 14.02], [7.96, 12.62, 8.06], [6.03, 11.9, 4.3], [1.23, 3.22, 3.22], [11.31, 11.95, 8.86], [4.74, 3.78, 4.36], [3.88, 0.43, 4.76], [6.21, 9.72, 13.23], [9.18, 9.14, 8.07], [13.24, 13.91, 3.52], [6.36, 13.55, 11.15], [2.65, 6.28, 5.98]], "Sb": [[9.33, 3.68, 6.61], [10.18, 1.79, 0.37], [4.61, 6.26, 4.33], [10.06, 6.79, 13.0], [6.7, 9.57, 6.69], [13.39, 2.96, 1.83], [2.98, 2.19, 1.78], [0.3, 9.9, 12.79], [2.4, 6.28, 2.4], [10.64, 11.92, 5.58], [2.96, 8.9, 1.19], [7.16, 6.96, 10.14], [13.4, 11.75, 4.74], [0.65, 10.62, 1.45]], "Te": [[12.84, 6.14, 12.67], [7.75, 1.17, 5.15], [9.42, 3.5, 11.76], [4.62, 6.98, 11.36], [11.0, 10.77, 3.02], [7.71, 8.72, 4.26], [1.48, 1.98, 13.53], [13.6, 0.48, 10.05], [3.4, 3.76, 8.81], [13.39, 7.77, 2.12], [10.9, 7.29, 4.97], [7.24, 3.0, 1.41], [13.93, 3.39, 6.95], [1.1, 13.48, 6.57], [10.08, 5.52, 1.38], [11.56, 3.34, 4.01], [6.27, 6.78, 7.43], [7.04, 2.93, 8.16], [0.59, 6.57, 9.51], [10.48, 5.69, 8.57], [2.18, 12.98, 1.9], [2.22, 9.55, 7.77], [4.0, 4.74, 0.66]]}}, "density": {"method": "The volume that VASP's r²SCAN+rVV10 gave after the learned potential's quench.", "known_error": "It was about 4% under the measured density in 32 chalcogenide glasses and films.", "g_per_cm3": 4.73}, "thermal_conductivity": {"method": "Calculated by the harmonic theory of Allen and Feldman, in r²SCAN+rVV10 without spin, by our plane-wave PAW DFT code. That relaxed the cell's atoms again at its volume, to 0.003 eV/Å, and found its force constants by perturbation theory, at 300 eV and Γ. They were interpolated to 4×4×4 wavevectors, with the long-ranged forces of the Born charges. A mode's diffusivity sums its couplings to the others by the heat flux, and we gave that sum's delta function a Gaussian's standard deviation of 0.42 meV, which is four spacings of the lower half of the modes. The modes have Bose–Einstein statistics, and the structure is frozen at every temperature. Anharmonicity, the long free paths of sound waves, any electrons' heat and a film's interfaces are left out.", "known_error": "It usually reads low, and it failed its check on changes. For about 35 chalcogenide glasses and films at room temperature, it gave a median of about 0.75 of the measured value, and 0.6 to 1.15 for eight in ten. Most bulk selenides read about 0.7, as did Ge₂Sb₂Te₅, the best-measured film, while one laboratory's films and two Te-rich glasses mostly read high. It followed the changes among bulk Ge–Ga–Se glasses, but among like tellurides it did worse than assuming none. Other temperatures are unchecked, and many such glasses soften or crystallise below 600 K.", "at_300_k_w_per_m_k": 0.177, "along_x_y_and_z_at_300_k_w_per_m_k": [0.19, 0.159, 0.181], "by_temperature_w_per_m_k": {"100 K": 0.158, "150 K": 0.169, "200 K": 0.173, "250 K": 0.175, "300 K": 0.177, "400 K": 0.178, "500 K": 0.179, "600 K": 0.179}}, "dielectric_response": {"method": "Perturbation theory in r²SCAN+rVV10 by our DFT code, on one shifted k-point, with the ions' part from the harmonic modes at Γ. One soft mode can dominate that part in a cell.", "known_error": "These weren't checked against measurements, and defect levels in a quenched cell's gap can inflate them. In 99 chalcogenide cells the electronic constant was a median 6% above that of a method in VASP, and the static one 9%. In this cell, the program warned that the k-points may be too few for this response.", "electronic_dielectric_constant": 14.6, "static_dielectric_constant": 30.9, "mean_born_charges_e": {"Ge": 2.38, "S": -2.36, "Sb": 2.47, "Te": -1.95}}, "run_times": ["r²SCAN+rVV10 relaxation, perturbation theory with a field and Allen–Feldman sums in our DFT code (101 atoms): 784 s on 16 vCPUs (AMD EPYC)."]}